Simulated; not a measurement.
{"formula": "Mo2Co3Ir3", "space_group": "P-6m2", "property": "Bader charges", "method": {"name": "r²SCAN, with Bader's analysis of the density", "program": "our DFT code", "known_error": "In our tests on over 100 crystals, our DFT code's and VASP's mean charges of an element differed by 0.01 e in the median, and by about 0.3 e at most, in perchlorates, where our DFT code's match a calculation with all the electrons."}, "notes": ["Sites are numbered by element in the order of the structure's list, and are given only where an element's atoms differ by 0.05 e or more.", "A Bader charge is not an oxidation state: in a salt it's usually smaller, and in an alloy it also counts how the atoms share the space.", "Our own script averages the atoms' charges, and gives any maximum of the density on a bond between two like atoms of a non-metal or metalloid to those atoms.", "Electrons between the atoms, as in an electride, count as an atom's unless the density has a maximum there.", "The values leave out spin–orbit coupling.", "The remaining notes are on the crystal's structure and ground state.", "r²SCAN puts the magnetic metals Cr, Fe and Co too low in energy beside many of their compounds, so one that has been made can seem unstable, most of all where that element is among its competing phases.", "r²SCAN can give a metal moments that are too large, or that the real one lacks, and can choose the wrong order."], "values": {"mean_charges_e": {"Mo": 0.99, "Co": 0.07, "Ir": -0.73}, "charges_of_unlike_sites_e": {"Mo1": 1.03, "Mo2": 0.95}, "mean_basin_volumes_Å3": {"Mo": 12.4, "Co": 11.0, "Ir": 16.1}}, "structure": {"cell": {"a": 5.366, "c": 4.252}, "sites": [["Mo", "1a", 0, 0, 0], ["Mo", "1d", "1/3", "2/3", 0.5], ["Co", "3j", 0.499, 0.501, 0], ["Ir", "3k", 0.8305, 0.1695, 0.5]], "relaxed_in": "r²SCAN", "starting_structure": "a calculated one from the Open Quantum Materials Database"}, "ground_state": {"method": "r²SCAN", "program": "our DFT code", "energy_above_hull_meV_per_atom": 73, "magnetic_order": "ferromagnetic"}, "run_times": {"this_property": ["Our DFT code, r²SCAN single point with Bader charges (8 atoms, 1,200 k-points, spin-polarised): 3.4 min on 4 vCPUs (Intel Xeon)."]}}